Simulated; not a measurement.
{"film": "amorphous In–Ga oxide (In:Ga = 3:1)", "defect": "an oxygen vacancy", "method": "Plane-wave PAW DFT in VASP 6.6.1, with the potentials In_d, Ga_d_GW, Zn, O and H, at 450 eV, in a periodic amorphous cell of about 72 metal atoms, made self-consistent at the one k-point (¼, ¼, ¼). Each run begins with a rough one in PBEsol, which in a charged cell gives a BRMIX warning, as it starts from neutral atoms. Every run is a single point at a structure that r²SCAN relaxed in our DFT code, in a cell that a learned potential had quenched. A defect's structure is a minimum from a search about one site. It needn't be the lowest there, nor its charge the stable one. The cell has one defect for about 100 O, and a uniform background cancels any charge. Its O are matched to the perfect film's by the least movement, which also names any vacant site, and a distance from the defect is from the nearest of that site and its H. r²SCAN and LAK are meta-GGAs, and HSE06 is a screened hybrid. A shift is a core electron's binding energy, as XPS sees it, less its element's mean in the perfect cell. An initial-state shift has no hole, and is that of the depth of r²SCAN's 1s level, for the metals too. A shift with the hole comes from the cost in total energy of taking an electron from one atom's O 1s, In 3d, Ga 2p or Zn 2p shell and out of the cell, while the valence electrons relax, without spin, and the atoms and the other core electrons are held. That cost less the 1s level's depth is set against its mean over eight O, or two atoms of that metal, drawn at random from the perfect cell, and the difference is added to the initial-state shift. A defect's cell is aligned with the perfect one on the levels of the half of the atoms that lie furthest from the defect. The atoms described are any hydroxyl's O, the nearest metal to any H on metal and, where electrons are trapped, the nearby metal or pair of metals whose spheres gain most s electrons in r²SCAN. Beside an H, those must also match the metals that hold the electrons in our DFT code. If that leaves no O or no metal, the most changed one is added, which is that within 4 Å whose 1s level the defect moves most, up or down. In, Ga and Zn count as bonded to O within 2.65, 2.35 and 2.5 Å, and to H within 2.45, 2.2 and 2.25, and H to O within 1.3.", "film's_making": "The film is modelled by 8 cubic, periodic and stoichiometric cells of 180 atoms, with no surface and no hydrogen of their own. A learned potential cooled each from a melt, at 10 K/ps from 1,900 to 700 K, at no pressure. r²SCAN relaxed the cells to zero pressure, though a cube keeps a shear stress of about 1 GPa, and aged them: it put a vacancy (neutral, and +2) or a proton at each O, or a hydride beside each metal atom, relaxed, undid that and relaxed again, and kept any form that was over 0.04 eV lower with no O–O or metal–metal bond. A wider search can still find lower ones. A sputtered or ALD film isn't made so, and its structure may differ.", "known_errors": "An initial-state shift can have the wrong sign beside a defect: in our first 450 or so defects, r²SCAN's hole added 0.4 to 1.0 eV at a hydroxyl, and took 0.3 to 1.0 eV from a metal with trapped electrons, 0.2 ± 0.1 from a hydride's metal and 0.1 ± 0.2 from an O beside a vacancy. Beside a charged defect that was alone, with no free carriers, the shifts would be roughly 0.2 eV higher for each positive charge and lower for each negative one, which can be 100% of them, and that isn't added. The few drawn atoms leave the zero of the shifts with a hole unsure by about 0.04 eV, or 8% of a shift of 0.5 eV. In five defects' cells, a cutoff of 600 eV or four k-points moved r²SCAN's shifts by at most 0.01 eV, or 2% of their mean size. Between gases, such shifts were within about 5% of those of PySCF with all electrons, though each metal had only two or three gases. No larger cell was tried, and no second code has repeated a film.", "lab_check": "Against hydroxyls' measured O 1s shifts in eight crystalline hydroxides and oxyhydroxides, r²SCAN's were 14% (0.16 eV) off on average, mostly too small, which passes our bar of 25%. LAK's and HSE06's were 12% off. In amorphous InGaZnO₄, ZnGa₂O₄ and ZnAl₂O₄, seven separations of O 1s from a metal's line, less the same in that metal's own oxide, were 92% (0.23 eV) off in r²SCAN, which misses that bar, though the sources themselves scatter by 0.1 to 0.3 eV. The shifts of metal–metal bonds in GaSe and InSe had the right sign and were 33% too small, but are too few for a test. No shift at a vacancy or a hydride was checked.", "series": "XPS shifts: oxygen vacancies in amorphous In–Ga oxide (In:Ga = 3:1)", "cell": {"name": "cell 5, site 76", "atoms_with_no_defect": "In54 Ga18 O108", "side_Å": 13.21, "film's_density_g/cm³": 6.51}, "charge": "+2", "metals_about_the_vacant_site_in_the_perfect_film": "In3Ga", "atoms_within_4_Å_of_the_defect_or_described_below,_by_their_numbers_in_this_cell,_xyz_in_Å": "the vacant site: 0.00 0.00 0.00; O 170: -1.21 -1.15 -0.79; In 13: 0.58 -0.26 -2.00; O 118: 1.73 -1.46 -0.65; Ga 68: -2.15 -0.69 0.76; In 16: 1.09 2.07 0.73; O 103: 1.59 1.54 -1.27; In 9: 0.35 -2.68 0.31; O 123: -1.69 0.09 2.36; O 154: 2.56 0.58 1.26; O 79: -2.75 1.02 -0.11; O 106: -0.72 1.38 -2.71; O 176: -1.38 -2.52 1.47; O 109: 0.57 1.69 2.74; O 87: 1.10 -2.02 2.41; Ga 63: 3.22 -0.85 0.26; O 81: -0.47 3.39 0.31; In 8: -1.70 2.78 -1.30; In 21: 1.65 -0.12 3.10; Ga 56: -1.81 -2.40 -2.10; O 102: -0.67 -1.45 -3.31; Ga 59: -1.20 1.64 3.18", "atoms": [{"line": "O 1s of atom 170", "is": "the most changed O within 4 Å", "neighbours_(and_how_many_O_each_metal_has)": "Ga at 1.87 Å (5 O), Ga at 1.92 Å (4 O), In at 2.33 Å (6 O), In at 2.45 Å (6 O)", "from_the_defect_Å": 1.84, "in_the_perfect_film": "Ga at 1.81 Å (4 O), Ga at 1.87 Å (5 O), In at 2.20 Å (6 O)", "moved_from_there_Å": 1.38, "initial-state_shift_in_r²SCAN_eV": 0.48, "of_which_the_change_from_the_perfect_film_eV": 0.76, "shift_with_the_hole_eV": {"r²SCAN": 0.55, "LAK": 0.57, "HSE06": 0.56}}, {"line": "Ga 2p of atom 68", "is": "the most changed metal within 4 Å", "neighbours": "O at 1.84, 1.87, 1.91, 2.01 and 2.10 Å; nearest metal In at 3.04 Å", "from_the_defect_Å": 2.38, "in_the_perfect_film": "O at 1.85, 1.87, 1.87, 2.02 and 2.04 Å; nearest metal In at 3.11 Å", "moved_from_there_Å": 0.54, "initial-state_shift_in_r²SCAN_eV": 0.16, "of_which_the_change_from_the_perfect_film_eV": 0.47, "shift_with_the_hole_eV": {"r²SCAN": 0.15, "LAK": 0.16, "HSE06": 0.15}}], "other_atoms_within_4_Å": {"columns": "the atom (and its neighbours), its distance from the defect in Å, its initial-state shift in r²SCAN, and the change in that from the perfect film, in eV", "rows": ["In 13 (6 O) 2.10 -0.01 -0.05", "O 118 (In2Ga) 2.36 0.25 0.20", "In 16 (5 O, was 6 O) 2.45 0.09 0.32", "O 103 (In4, was In5) 2.55 0.12 0.15", "In 9 (6 O) 2.72 -0.10 -0.08", "O 123 (InGa2) 2.91 -0.17 -0.02", "O 154 (In3Ga) 2.92 0.25 0.20", "O 79 (In3Ga) 2.94 0.37 0.51", "O 106 (In4) 3.13 0.20 -0.03", "O 176 (In3Ga) 3.22 -0.02 0.23", "O 109 (In2Ga) 3.27 0.26 0.21", "O 87 (In4) 3.34 -0.07 -0.23", "Ga 63 (4 O) 3.34 -0.11 0.02", "O 81 (In3Ga) 3.44 0.31 0.17", "In 8 (6 O) 3.51 0.18 0.26", "In 21 (5 O) 3.52 -0.01 0.02", "Ga 56 (4 O) 3.67 0.64 0.43", "O 102 (In3Ga) 3.68 0.54 -0.19", "Ga 59 (4 O) 3.77 0.15 0.04"]}, "initial-state_shifts_in_r²SCAN_of_the_cell's_107_O": {"mean_change_from_the_perfect_film_of_the_12_within_4_Å_eV": 0.16, "greatest_eV": {"here": 0.93, "at_the_same_sites_in_the_perfect_film": 0.96}, "number_over_+0.8_eV": {"here": 3, "at_the_same_sites_in_the_perfect_film": 1}}, "rough_addition_to_the_shifts_beside_the_defect_if_it_were_alone,_with_no_background_or_free_carriers,_as_a_point_charge_in_the_film's_calculated_static_permittivity_eV": 0.34, "mean_seconds_for_one_hole_on_16_vCPUs,_with_the_last_two_starting_from_r²SCAN's_orbitals": {"the start in PBEsol": 308, "r²SCAN": 454, "LAK": 567, "HSE06": 2737}, "run_times": ["r²SCAN ground state, with core levels and field gradients, in VASP, 2 runs (179 to 180 atoms): 562 to 689 s each on 16 vCPUs (AMD EPYC).", "single points with a core hole in r²SCAN, then LAK, then HSE06, in VASP, 2 runs (179 atoms): 2,777 to 5,360 s each on 16 vCPUs (AMD EPYC, Intel Xeon).", "LAK ground state, with core levels and field gradients, in VASP (179 atoms): 807 s on 16 vCPUs (Intel Xeon).", "HSE06 ground state, with core levels and field gradients, in VASP (179 atoms): 3,190 s on 16 vCPUs (AMD EPYC)."]}